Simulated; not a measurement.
{"material": "amorphous MgAl₂O₄", "defect": "Y in place of Al", "method": "These results are calculated by density functional theory, in the hybrid HSE06 unless a key names another functional. The film is modelled by 6 periodic cells, with no surface, which were chosen from 8 for a low energy and a wide gap. First the learned potential PET-MAD-S 1.6 quenched them from the melt at about 60 K/ps, with springs to keep hot anions from pairing. r²SCAN then aged each by keeping whichever of over 100 local disturbances lowered it, and r²SCAN+rVV10 relaxed it to zero stress. Plain r²SCAN then relaxed its atoms once more. Each site is a random Al atom of a cell. The film only relaxes about the defect, and isn't melted or annealed with it, so an impurity that was there during growth may be bonded otherwise. Our plane-wave PAW DFT code relaxed each charge at fixed volume and spin, first in r²SCAN (500 eV) from distorted starts and from the neighbouring charges' structures, and then in HSE06 (450 eV) from the best of those, at the k-point (¼, ¼, ¼), with Γ too for the band edges. Spin–orbit coupling and zero-point motion are left out. Charged cells have Kumagai and Oba's correction, and vertical levels that of Gake et al., both in our own code, with the film's dielectric constants from perturbation theory in r²SCAN, at Γ in one to three of its cells.", "known_error": "In our tests, mostly on vacancies, H and main-group guests in oxides and nitrides, a site's thermodynamic level in HSE06 moved by 0.05 eV in VASP at the same structures (root mean square), by 0.2 in a cell four times as large, and by 0.2 with 60% more starts, which moved a mean of six sites by 0.1. Most hardly moved, and a few by 1 eV or more. Those starts moved HSE06's vertical levels by 0.4 eV, and formation energies in both HSE06 and r²SCAN by 0.2, apart from two sites in Si₃N₄. Where we compared them, HSE06's gaps of such cells lay from about 1.5 eV under measured ones (SiO₂ and AlN) to about 1 over (Nb₂O₅), so whether a level near an edge is in a real film's gap isn't settled.", "check_against_measurements": "In HSE06, eleven vertical levels in amorphous oxides were 0.9 eV from measured absorption, photoemission and detrapping energies (root mean square), which misses our bar of 0.6, though an absorption also has the attraction that these leave out. The error in a change was 1.2 eV, against 2.1 for predicting none. HSE06's thermodynamic levels in two silicate glasses failed against redox potentials in melts: under 80% of pairs were in order, and changes were worse than predicting none. A melt compensates each charge and these cells don't, and the errors follow the defect's charge, by about 1 eV for each unit.", "definitions": "A level is the Fermi level at which two relaxed charges are equal in energy, whatever barrier lies between them. A vertical level keeps the atoms of its first charge, and has no attraction between electron and hole. Each method's edges are its own highest filled and lowest empty levels of the same cell with nothing added. They can be tail states, and they and the film's own traps can lie on the miscoordinated atoms that a fast quench leaves. U is the level at which a charge gains an electron less that at which it loses one. It is given only at sites where every carrier is on or beside the defect, and the spin on the Y changes in both steps with no bond between anions made or broken, so its mean needn't be the difference of the mean levels. A carrier counts as spread if under about half of it lies in a sphere of 15 atoms' volume. So small a cell can't hold a shallow, hydrogen-like state. A state with no unpaired electron is spin-restricted. Each method has its own state of each charge, which is the lowest that it found, except that one with a spread carrier has to be 0.7 eV lower to count, and one with a carrier trapped elsewhere 0.5 eV. Charges that weren't tried can be lower, as the film itself can trap further carriers. A bond is any contact within 0.45 Å of the covalent radii's sum that no third atom bridges at over 80°. Formation energies have the Fermi level at the method's own valence edge, and exchange atoms with hcp Y and fcc Al. They leave out what the glass itself gained, where undoing the defect shows a gain. If the Y held all the change, its formal valence would be the charge plus 3. An atom's spin or share is that in its Voronoi cell.", "charges_tried": ["+1", "0", "−1"], "site": "1 of 6", "place_angstrom": [6.67, 5.59, 6.21], "bonds_of_the_Al_that_was_there_in_r2scan": "O at 1.73, O at 1.75, O at 1.80, O at 1.85 Å", "the_host_cells_atoms_by_number_of_bonds_in_r2scan": {"Al": {"4": 15, "5": 14, "6": 1}, "Mg": {"4": 8, "5": 6, "6": 1}, "O": {"2": 1, "3": 34, "4": 25}}, "structure_before_relaxing_made_from_the_r2scan_host": {"lattice_angstrom": [[10.447, 0.019, -0.04], [0.021, 10.266, 0.181], [-0.04, 0.179, 10.483]], "positions_angstrom": {"Al1": [1.26, 9.81, 3.85], "Al2": [0.5, 5.47, 6.06], "Al3": [0.88, 9.59, 0.73], "Al4": [9.5, 1.02, 5.87], "Al5": [7.28, 7.59, 9.92], "Al6": [8.82, 6.41, 8.09], "Al7": [5.81, 3.59, 3.94], "Al8": [3.01, 1.25, 1.59], "Al9": [2.69, 9.31, 6.82], "Al10": [2.61, 4.46, 4.42], "Al11": [8.78, 2.96, 1.05], "Al12": [8.59, 1.31, 3.38], "Al13": [6.08, 1.05, 8.55], "Al14": [-0.02, 8.35, 6.32], "Al15": [10.11, 1.51, 8.99], "Al16": [2.53, 4.34, 1.5], "Al17": [4.44, 6.99, 9.82], "Al18": [10.18, 4.74, 2.85], "Al19": [4.85, 5.85, 2.76], "Al20": [2.59, 7.57, 1.63], "Al21": [6.97, 7.8, 2.28], "Al22": [10.04, 7.88, 3.13], "Al23": [8.16, 9.79, 7.99], "Al24": [4.93, 3.29, 6.98], "Al25": [8.31, 9.95, 0.69], "Al26": [6.52, 5.01, 0.51], "Al27": [3.02, 1.26, 8.93], "Al28": [1.56, 2.87, 6.96], "Al29": [5.95, 0.3, 2.87], "Mg30": [8.68, 3.75, 5.47], "Mg31": [3.55, 6.3, 6.71], "Mg32": [9.9, 6.55, 0.6], "Mg33": [7.75, 8.5, 5.01], "Mg34": [5.0, 9.57, 0.45], "Mg35": [0.29, 4.43, 9.39], "Mg36": [1.4, 7.34, 9.02], "Mg37": [5.56, 8.5, 7.25], "Mg38": [3.33, 4.59, 9.17], "Mg39": [4.09, 8.54, 4.29], "Mg40": [5.49, 2.54, 1.22], "Mg41": [0.75, 2.35, 4.04], "Mg42": [7.63, 3.83, 8.84], "Mg43": [6.4, 1.0, 5.35], "Mg44": [3.48, 1.31, 4.71], "O45": [8.1, 4.94, 7.19], "O46": [8.33, 7.61, 3.38], "O47": [6.29, 2.11, 3.04], "O48": [1.29, 7.9, 0.38], "O49": [3.16, 6.56, 8.63], "O50": [5.9, 4.55, 2.19], "O51": [6.51, 10.25, 7.29], "O52": [3.9, 7.97, 0.52], "O53": [0.26, 6.43, 2.46], "O54": [2.41, 2.96, 5.32], "O55": [3.41, 2.98, 7.92], "O56": [8.26, 8.09, 8.47], "O57": [1.31, 1.8, 8.44], "O58": [5.7, 8.05, 9.17], "O59": [10.15, 0.65, 4.17], "O60": [3.54, 2.92, 1.36], "O61": [8.13, 1.91, 5.16], "O62": [8.53, 8.11, 0.65], "O63": [0.98, 4.48, 7.48], "O64": [10.07, 4.85, 4.65], "O65": [2.24, 0.46, 0.18], "O66": [4.96, 10.26, 4.51], "O67": [8.47, 1.17, 1.51], "O68": [6.98, 4.56, 4.82], "O69": [6.47, 6.74, 0.97], "O70": [3.47, 0.06, 7.75], "O71": [7.61, 5.84, 9.54], "O72": [6.65, 9.45, 1.67], "O73": [9.95, 10.44, 10.28], "O74": [6.72, 7.32, 6.18], "O75": [9.02, 9.45, 6.33], "O76": [9.4, 4.67, 1.2], "O77": [1.54, 4.07, 2.99], "O78": [4.29, 4.69, 4.03], "O79": [7.11, 3.31, 0.3], "O80": [9.12, 1.01, 7.67], "O81": [9.45, 2.94, 2.91], "O82": [1.84, 4.65, 10.42], "O83": [4.72, 1.17, 9.65], "O84": [0.08, 2.43, 6.05], "O85": [3.9, 8.13, 6.25], "O86": [7.34, 0.18, 9.45], "O87": [1.24, 8.59, 7.5], "O88": [9.44, 2.98, 9.72], "O89": [2.2, 10.16, 5.4], "O90": [4.61, 0.6, 1.73], "O91": [6.28, 2.67, 7.94], "O92": [7.46, 10.18, 4.02], "O93": [10.21, 6.29, 9.2], "O94": [5.47, 7.4, 3.31], "O95": [2.14, 5.79, 5.45], "O96": [2.59, 8.63, 3.02], "O97": [5.09, 2.52, 5.4], "O98": [3.23, 5.92, 1.98], "O99": [0.41, 8.31, 4.65], "O100": [2.06, 1.15, 3.04], "O101": [4.9, 5.28, 10.12], "O102": [0.18, 9.35, 2.34], "O103": [5.09, 5.05, 6.88], "O104": [9.89, 6.76, 6.63], "Y105": [6.67, 5.59, 6.21]}}, "gap_in_hse06_ev": 5.34, "gap_in_r2scan_ev": 4.27, "levels": [{"charges": "+1/0", "above_valence_edge_in_hse06_ev": 0.43, "below_conduction_edge_in_hse06_ev": 4.91, "above_valence_edge_in_r2scan_ev": -0.35, "notes_on_hse06": ["Here the spin changes on the atoms beside the Y, and hardly on the Y itself."]}, {"charges": "0/−1", "above_valence_edge_in_hse06_ev": 5.76, "below_conduction_edge_in_hse06_ev": -0.42, "above_valence_edge_in_r2scan_ev": 4.82, "notes_on_hse06": ["Here it lies above the conduction edge, so charge −1 is at best metastable."]}], "vertical_levels": [{"from_charge": "+1", "to_charge": "0", "above_valence_edge_in_hse06_ev": 1.97, "below_conduction_edge_in_hse06_ev": 3.37}, {"from_charge": "−1", "to_charge": "0", "above_valence_edge_in_hse06_ev": 4.01, "below_conduction_edge_in_hse06_ev": 1.33}], "states_in_hse06": [{"charge": "+1", "unpaired_electrons": 1, "carriers": "on or beside the defect", "lowest_of_the_charges_tried_at_fermi_levels": "below 0.43 eV", "formation_energy_in_r2scan_ev": 0.01, "correction_included_in_hse06_ev": 0.43, "bonds_of_the_added_Y": "O at 2.06, O at 2.17, O at 2.23, O at 2.34, O at 2.39, O at 2.65 Å", "atoms_with_most_spin": [{"atom": "O74", "spin": 0.78, "from_the_added_atom_angstrom": 2.2, "bonds": "Mg at 2.02, Mg at 2.11, Y at 2.23 Å"}, {"atom": "O56", "spin": 0.18, "from_the_added_atom_angstrom": 4.2, "bonds": "Al at 1.83, Al at 1.85, Al at 1.90 Å"}], "other_minima": [{"uncorrected_energy_over_this_in_hse06_ev": -0.11, "unpaired_electrons": 1, "carriers": "some trapped elsewhere in the film"}, {"uncorrected_energy_over_this_in_hse06_ev": 0.08, "unpaired_electrons": 1}, {"uncorrected_energy_over_this_in_hse06_ev": 0.32, "unpaired_electrons": 1}], "unpaired_electrons_tried_in_either_method": [1], "starts": {"HSE06": 4, "r²SCAN": 12}, "largest_force_ev_per_angstrom": 0.043, "relaxed_positions_of_atoms_that_moved_over_0.15_angstrom": {"Al2": [0.37, 5.38, 6.05], "Al13": [6.14, 1.21, 8.61], "Al19": [4.89, 5.89, 2.49], "Mg30": [8.49, 3.86, 5.63], "Mg31": [3.02, 6.3, 6.88], "Mg32": [9.74, 6.46, 0.62], "Mg33": [8.05, 8.75, 4.99], "Mg35": [0.31, 4.43, 9.22], "Mg37": [5.3, 8.89, 7.48], "Mg39": [3.97, 8.66, 4.26], "O45": [8.7, 4.68, 7.43], "O49": [3.1, 6.62, 8.79], "O51": [6.51, 10.44, 7.34], "O55": [3.42, 2.8, 7.88], "O63": [1.24, 4.55, 7.44], "O64": [9.93, 4.77, 4.64], "O69": [6.35, 6.66, 1.09], "O70": [3.55, -0.17, 7.79], "O74": [6.79, 7.92, 6.33], "O75": [9.16, 9.55, 6.44], "O76": [9.06, 4.73, 1.33], "O78": [4.33, 4.88, 4.01], "O80": [9.06, 1.15, 7.72], "O81": [9.57, 2.88, 2.8], "O84": [0.24, 2.43, 6.08], "O85": [3.96, 7.97, 6.22], "O87": [1.34, 8.4, 7.44], "O88": [9.56, 2.98, 9.84], "O89": [2.31, 10.07, 5.35], "O91": [6.25, 2.82, 7.93], "O94": [5.5, 7.31, 3.45], "O95": [1.94, 5.86, 5.32], "O103": [4.56, 5.05, 6.92], "Y105": [5.74, 6.15, 5.47]}}, {"charge": "0", "unpaired_electrons": 0, "lowest_of_the_charges_tried_at_fermi_levels": "above 0.43 eV", "formation_energy_in_r2scan_ev": -0.34, "bonds_of_the_added_Y": "O at 2.04, O at 2.10, O at 2.23, O at 2.36, O at 2.47, O at 2.68 Å", "other_minima": [{"uncorrected_energy_over_this_in_hse06_ev": 0.09, "unpaired_electrons": 0}], "unpaired_electrons_tried_in_either_method": [0], "starts": {"HSE06": 3, "r²SCAN": 10}, "largest_force_ev_per_angstrom": 0.007, "relaxed_positions_of_atoms_that_moved_over_0.15_angstrom": {"Al2": [0.38, 5.35, 6.06], "Al19": [4.88, 5.87, 2.47], "Al28": [1.71, 2.84, 6.95], "Mg30": [8.48, 3.86, 5.62], "Mg31": [3.02, 6.29, 6.85], "Mg33": [7.87, 8.69, 5.03], "Mg35": [0.31, 4.41, 9.21], "Mg37": [5.41, 8.77, 7.35], "O45": [8.74, 4.68, 7.43], "O49": [3.08, 6.64, 8.76], "O51": [6.53, 10.41, 7.33], "O55": [3.42, 2.77, 7.86], "O63": [1.26, 4.53, 7.44], "O64": [9.95, 4.73, 4.65], "O69": [6.36, 6.66, 1.06], "O70": [3.54, -0.17, 7.79], "O74": [6.71, 7.81, 6.24], "O76": [9.12, 4.71, 1.3], "O78": [4.31, 4.84, 3.97], "O81": [9.56, 2.87, 2.8], "O82": [1.85, 4.5, 10.32], "O84": [0.25, 2.38, 6.1], "O85": [3.88, 7.96, 6.2], "O88": [9.56, 2.96, 9.83], "O95": [1.94, 5.82, 5.31], "O103": [4.54, 5.03, 6.94], "Y105": [5.75, 6.18, 5.46]}}, {"charge": "−1", "unpaired_electrons": 1, "carriers": "on or beside the defect", "formation_energy_in_r2scan_ev": 4.48, "correction_included_in_hse06_ev": -0.02, "bonds_of_the_added_Y": "O at 2.05, O at 2.12, O at 2.23, O at 2.62, O at 2.70, O at 2.89 Å", "atoms_with_most_spin": [{"atom": "Y105", "spin": 0.31}, {"atom": "Al6", "spin": 0.21, "from_the_added_atom_angstrom": 3.7, "bonds": "O at 1.84, O at 1.84, O at 1.89, O at 1.91, O at 1.96 Å"}], "unpaired_electrons_tried_in_either_method": [1], "starts": {"HSE06": 1, "r²SCAN": 9}, "largest_force_ev_per_angstrom": 0.045, "relaxed_positions_of_atoms_that_moved_over_0.15_angstrom": {"Al2": [0.34, 5.26, 6.13], "Al13": [6.18, 1.22, 8.61], "Al19": [4.82, 5.82, 2.59], "Al28": [1.74, 2.81, 6.96], "Mg30": [8.47, 3.86, 5.65], "Mg31": [3.01, 6.28, 6.82], "Mg33": [7.86, 8.73, 4.97], "Mg35": [0.24, 4.43, 9.15], "Mg36": [1.3, 7.41, 9.11], "Mg37": [5.29, 8.87, 7.36], "Mg38": [3.27, 4.63, 9.0], "Mg42": [7.79, 3.8, 8.82], "O45": [9.08, 4.52, 7.49], "O49": [3.05, 6.68, 8.74], "O50": [5.81, 4.48, 2.09], "O51": [6.51, 10.47, 7.35], "O55": [3.45, 2.72, 7.86], "O63": [1.38, 4.51, 7.47], "O64": [9.96, 4.68, 4.67], "O70": [3.52, -0.2, 7.81], "O74": [6.47, 8.09, 6.04], "O76": [9.14, 4.7, 1.31], "O81": [9.56, 2.86, 2.8], "O82": [1.78, 4.56, 10.32], "O84": [0.27, 2.36, 6.11], "O85": [3.77, 7.99, 6.22], "O88": [9.56, 2.93, 9.86], "O91": [6.3, 2.84, 7.94], "O94": [5.52, 7.26, 3.35], "O95": [1.88, 5.79, 5.32], "O103": [4.51, 5.02, 6.97], "Y105": [5.94, 6.15, 5.69]}}]}